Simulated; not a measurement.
{"formula": "Pu2CS", "space_group": "R-3m", "property": "altermagnetism and spin splitting", "method": {"name": "r²SCAN", "program": "dft", "known_error": "Its classing of a given order agreed with a second analysis for all 137 antiferromagnets in our tests, so it is as sure as the calculated order and structure."}, "notes": ["These values belong to the calculated collinear order, which may well not be the real one, and another order would have others.", "The values leave out spin–orbit coupling.", "The remaining notes are on the crystal's structure and ground state.", "A partly filled 5f shell has several states in r²SCAN, and a calculation can end in one that is up to 0.1 eV per atom above the lowest, with another gap and another ranking of the magnetic orders.", "The moments on plutonium are the spins alone, without the orbital moment, which opposes the spin and is usually as large or larger. The real moments on plutonium, and their order, may be quite different, or they may vanish. With five 5f electrons plutonium's real moment is about 1 μB at most, and with six it is zero, so a larger spin here doesn't mean a larger real moment.", "DFT can miss strong correlation in the 5f bands of plutonium, so the real states at the Fermi level may be quite different.", "The ground state's two gaps alone don't show whether spin–orbit coupling has inverted the bands.", "r²SCAN can give a metal moments that are too large, or that the real one lacks, and can choose the wrong order."], "caution": "The crystal's structure or ground state is in some doubt; see the notes after the results.", "values": {"is_altermagnet": false, "largest_spin_moment_within_a_sphere_μB": 4.34}, "structure": {"cell": {"a": 3.721, "c": 19.284}, "sites": [["Pu", "6c", 0, 0, 0.2627], ["C", "3a", 0, 0, 0], ["S", "3b", 0, 0, 0.5]], "relaxed_in": "r²SCAN", "starting_structure": "a calculated one from the Alexandria database"}, "ground_state": {"method": "r²SCAN", "program": "dft", "energy_above_hull_meV_per_atom": 0, "magnetic_order": "antiferromagnetic"}, "notes_on_the_results": {"notes": ["In the calculated order, spins are parallel out to 3.72 Å, and opposed in all of the Pu–Pu pairs at 4.28 Å and in none at 5.09 Å. The real crystal's pattern can be another.", "It isn't an altermagnet, since a translation takes one spin's atoms to the other's, which makes the two spins' bands the same at every k-point. None of the orders that were searched is one.", "The remaining notes are on the crystal's structure and ground state.", "The ground state's bands, in r²SCAN, touch or overlap only slightly, and that functional can close a real gap."]}}